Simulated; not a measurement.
{"formula": "Cu2GeF6", "space_group": "P4_2/mnm", "property": "dielectric response", "method": {"name": "r²SCAN perturbation theory, at 0 K", "program": "dft", "known_error": "In our tests against measurements, in r²SCAN, electronic permittivities were typically 5% off (81 crystals)."}, "notes": ["HSE06, or a U, can also open a gap in a crystal that is really a metal, and an insulator's response then doesn't apply to it.", "The remaining notes are on the crystal's structure and ground state.", "r²SCAN puts Cu's and Ag's filled d levels too high, so such a compound's gap is typically 1 to 2 eV too narrow, and can close."], "caution": "Some of these results are doubtful; see the notes after them.", "values": {"static_permittivity": null, "electronic_permittivity": null, "ionic_permittivity": null, "refractive_index": null, "principal_refractive_indices": null, "birefringence": null, "reflectance_below_the_gap": null, "electronic_polarisability_Å3_per_formula_unit": null, "static_permittivity_tensor": null, "electronic_permittivity_tensor": null, "born_charges_e": null, "infrared_active_frequencies_cm-1": null, "permittivity_that_each_adds": null, "other_optical_frequencies_cm-1": null, "highest_polar_longitudinal_frequency_cm-1": null}, "structure": {"cell": {"a": 4.971, "c": 9.049}, "sites": [["Cu", "4e", 0, 0, 0.3527], ["Ge", "2a", 0, 0, 0], ["F", "4f", 0.2567, 0.2567, 0], ["F", "8j", 0.3194, 0.3194, 0.3558]], "relaxed_in": "r²SCAN", "starting_structure": "a calculated one from the Alexandria database"}, "ground_state": {"method": "r²SCAN", "program": "dft", "energy_above_hull_meV_per_atom": 151, "magnetic_order": "none"}, "notes_on_the_results": {"notes": ["No permittivity is given. In r²SCAN the crystal has no gap, so it screens a steady field completely.", "The crystal has no gap in r²SCAN, and a separate run found one of 1.84 eV in HSE06."]}}